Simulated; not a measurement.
{"formula": "Pu2Cl2F3", "space_group": "C2/m", "property": "relaxed structure and formation energy", "method": {"name": "r²SCAN+U (U = 1 eV on Pu)", "program": "dft", "known_error": "On 18 oxides and halides of Np and Pu in our tests, each left out of the fit of its elements' energies, it missed measured formation enthalpies by 0.04 eV per atom on average, but, partly against estimated enthalpies, it put some halides 0.05 to 0.27 too low. Its competing phases and elements may have used any of our builds."}, "notes": ["A learned potential took the relaxation's first steps, and DFT finished it. No distortion of lower symmetry was looked for, except any that an order of spins or orbitals brings, so the crystal may be unstable against one.", "The values with spin–orbit coupling rest on a further run, with no atom moved and the spins started along c. All the others leave it out.", "The energies of the metals with a U, and of O₂, F₂ and Cl₂, each have a shift that is fitted to measured formation enthalpies.", "The density takes Pu's mass number as 244.", "A label such as F1 counts that element's sites, in the structure's order.", "The formation energy is relative to Pu's fitted energy, Cl₂'s fitted energy and F₂'s fitted energy.", "Our list of phases has no other structure of this formula, so none was compared.", "The moments on plutonium are the spins alone, without the orbital moment, which opposes the spin and is usually as large or larger. The real moments on plutonium, and their order, may be quite different, or they may vanish. With five 5f electrons plutonium's real moment is about 1 μB at most, and with six it is zero, so a larger spin here doesn't mean a larger real moment.", "Plutonium has no stable isotope, so this crystal is radioactive.", "Its gap is called direct or indirect in the zone of the magnetic cell, which is 4 times as large as the crystal's primitive cell and folds its bands.", "The formation energy isn't corrected for spin–orbit coupling.", "In our tests on NpO₂ and PuO₂, the gap in r²SCAN+U was 0.9 to 1.4 eV too narrow (against the measured gaps in McCleskey et al., J. Appl. Phys. 113, 013515, 2013).", "With spin–orbit coupling a gap in r²SCAN+U is usually too narrow, so it needn't be nearer the real one than the gap without.", "r²SCAN+U can choose the wrong magnetic order, or give one to a crystal that really has none."], "caution": "Some of these results are doubtful; see the notes after them.", "structure": {"cell": {"a": 10.34, "b": 3.928, "c": 7.016, "beta": 114.32}, "sites": [["Pu", "4i", 0.3503, 0, 0.7755], ["Cl", "4i", 0.3619, 0, 0.2073], ["F", "2a", 0, 0, 0], ["F", "4i", 0.158, 0, 0.4312]], "relaxed_in": "r²SCAN+U (U = 1 eV on Pu)", "before_relaxation": {"source": "a calculated one from the Alexandria database", "space_group": "C2/m", "cell": {"a": 10.311, "b": 3.917, "c": 7.124, "beta": 114.19}, "sites": [["Pu", "4i", 0.3465, 0, 0.7735], ["Cl", "4i", 0.3625, 0, 0.2044], ["F", "2a", 0, 0, 0], ["F", "4i", 0.1561, 0, 0.4278]]}}, "values": {"formation_energy_eV_per_atom": -3.387, "energy_above_hull_meV_per_atom": 19, "band_gap_eV": 0.9, "gap_is_direct": true, "least_direct_gap_eV": 0.9, "density_g_per_cm3": 7.88, "volume_Å3_per_atom": 18.55, "magnetic_order": "antiferromagnetic", "kind_of_order_is_decided_in_this_method": true, "net_moment_μB_per_formula_unit": 0.0, "band_gap_with_spin_orbit_eV": 0.79, "dimensions_of_bonding": 3, "is_polar": false, "nearest_neighbours_Å": {"Pu–F": 2.42, "Pu–Cl": 2.93}, "neighbours": {"Pu": "5 F (3 at 2.42 and 2 at 2.59 Å), 4 Cl (1 at 2.93 and 3 at 2.98 Å) and 1 Pu at 3.39 Å", "Cl": "4 Pu (1 at 2.93 and 3 at 2.98 Å)", "F1": "4 Pu at 2.59 Å", "F2": "3 Pu at 2.42 Å"}, "lowest_mixture_of_other_formulas": [{"formula": "Pu2ClF4", "space_group": "R-3m", "share_of_atoms": 0.75, "formation_energy_eV_per_atom": -3.724, "structure_is_from": "Alexandria"}, {"formula": "Pu2Cl5", "space_group": "C2/c", "share_of_atoms": 0.25, "formation_energy_eV_per_atom": -2.451, "structure_is_from": "OQMD"}], "energy_above_that_mixture_meV_per_atom": 19}, "notes_on_the_results": {"notes": ["The hull is built from a list of measured and predicted phases of these elements, in the same method. Most of those were relaxed by a learned potential and then loosely by DFT, which in a few left the potential's cell as it was. Where a further search of such a phase's structure and magnetic order ended lower and lowers the hull, that result counts.", "Through its 4 Cl and 5 F, Pu shares faces with 3 Pu, edges with 4 Pu, and corners with 6 Pu.", "Occupations of the f shells' natural orbitals, out of 1 for each spin, with U = 1 eV on Pu: Pu, majority 0.99 × 5, 0.43, 0.03 and minority 0.02 × 3, 0.01 × 4. These 5f orbitals are found without spin–orbit coupling, which would mix them, so the real states are combinations of them.", "The electrons with a U may settle in several states, and this is the lowest that a search found in this cell.", "Its band edges weren't searched for again with spin–orbit coupling, so its gap with that may be too wide."]}, "run_times": {"relaxation_and_ground_state": ["The learned potential PET-OMat, first guess at the structure, which DFT may not use (7 atoms): 10 s on 4 vCPUs (AMD EPYC).", "r²SCAN+U single point, 11 runs (spin-polarised): from 53 s (28 atoms, 12 k-points, light settings) to 2.7 min (7 atoms, 160 k-points, light settings) on 4 vCPUs (Intel Xeon), summing to 15 min.", "r²SCAN+U single point, 17 runs (spin-polarised): from 21 s (14 atoms, 90 k-points, light settings) to 5.5 min (14 atoms, 192 k-points) on 16 vCPUs, summing to 20 min.", "r²SCAN+U search for the lowest filling of the orbitals, 2 runs (spin-polarised, light settings): 29 s (7 atoms, 24 k-points) and 52 s (28 atoms, 6 k-points) on 4 vCPUs (Intel Xeon).", "r²SCAN+U relaxation, 3 runs (spin-polarised): from 2.3 min (7 atoms, 160 k-points, 9 steps) to 10 min (28 atoms, 96 k-points, 4 steps) on 16 vCPUs, summing to 17 min.", "r²SCAN+U single point with band energies, 3 runs (28 atoms, spin-polarised): from 79 s (24 k-points, bands at 14 k-points) to 4.3 min (96 k-points, bands at 33 k-points) on 16 vCPUs (Intel Xeon), summing to 8.6 min.", "r²SCAN+U+SOC single point with band energies (28 atoms, 24 k-points, bands at 14 k-points): 69 min on 16 vCPUs (Intel Xeon).", "Together these used 32 vCPU-hours."]}}